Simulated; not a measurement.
{"formula": "RbCON4H", "space_group": "P-1", "property": "electric field gradients and quadrupole couplings", "method": {"name": "r²SCAN", "program": "dft", "known_error": "In our tests on 74 crystals, 83 quadrupole couplings of various elements lay typically 10% from the measured ones, and within 25% four times in five, though small ones can be far off."}, "notes": ["The gradients are for atoms at rest. Vzz is the tensor's principal value of largest size. A coupling is the size of eQVzz/h, for the isotope's tabulated quadrupole moment Q (Stone, IAEA, INDC(NDS)-0833, 2021). A site's number counts its element's sites in the structure's order.", "Our tests had no ²H, and no ¹⁴N in a molecule. Where water or a CH₃, NH₃ or NH₄ group turns, a measured coupling is an average, and can be far smaller.", "The remaining notes are on the crystal's structure and ground state.", "The gap in r²SCAN is typically 20 to 30% too narrow, by our tests."], "caution": "Some of these results are doubtful; see the notes after them.", "structure": {"cell": {"a": 4.915, "b": 7.229, "c": 7.417, "alpha": 64.48, "beta": 72.08, "gamma": 89.65}, "sites": [["Rb", "2i", 0.1151, 0.4226, 0.2714], ["C", "2i", 0.3817, 0.9154, 0.7825], ["O", "2i", 0.3362, 0.7252, 0.8359], ["N", "2i", 0.1853, 0.0505, 0.7544], ["N", "2i", 0.3093, 0.2421, 0.6971], ["N", "2i", 0.37, 0.9677, 0.2603], ["N", "2i", 0.4257, 0.7722, 0.3104], ["H", "2i", -0.0289, 0.0243, 0.7644]], "relaxed_in": "r²SCAN", "starting_structure": "a measured one from the Crystallography Open Database"}, "values": {"sites": {"Rb": {"Vzz_1e21_V_per_m2": -3.44, "asymmetry": 0.13, "isotope": "87Rb", "quadrupole_coupling_size_MHz": 11.1, "highest_NQR_line_MHz": 5.57}, "C": {"Vzz_1e21_V_per_m2": 1.71, "asymmetry": 1.0}, "O": {"Vzz_1e21_V_per_m2": 13.0, "asymmetry": 0.75, "isotope": "17O", "quadrupole_coupling_size_MHz": 8.05, "highest_NQR_line_MHz": 2.22}, "N1": {"Vzz_1e21_V_per_m2": -5.9, "asymmetry": 0.95, "Vzz_axis": "at 89° to the line to its nearest atom, an H", "isotope": "14N", "quadrupole_coupling_size_MHz": 2.92, "highest_NQR_line_MHz": 2.88}, "N2": {"Vzz_1e21_V_per_m2": -7.85, "asymmetry": 0.91, "Vzz_axis": "at 47° to its shortest bond (to N)", "isotope": "14N", "quadrupole_coupling_size_MHz": 3.88, "highest_NQR_line_MHz": 3.79}, "N3": {"Vzz_1e21_V_per_m2": 6.93, "asymmetry": 0.71, "Vzz_axis": "at 24° to its shortest bond (to N)", "isotope": "14N", "quadrupole_coupling_size_MHz": 3.42, "highest_NQR_line_MHz": 3.17}, "N4": {"Vzz_1e21_V_per_m2": -8.87, "asymmetry": 0.47, "Vzz_axis": "at 54° to its shortest bond (to N)", "isotope": "14N", "quadrupole_coupling_size_MHz": 4.39, "highest_NQR_line_MHz": 3.81}, "H": {"Vzz_1e21_V_per_m2": 2.18, "asymmetry": 0.25, "isotope": "2H", "quadrupole_coupling_size_MHz": 0.151, "highest_NQR_line_MHz": 0.123}}}, "ground_state": {"method": "r²SCAN", "program": "dft", "energy_above_hull_meV_per_atom": 208, "magnetic_order": "none"}, "notes_on_the_results": {"notes": ["By Löwdin's projections, N2's p orbital along the axis of Vzz holds 1.47 electrons, and the two across it 1.09 each on average; N3's p orbital along the axis of Vzz holds 1.02 electrons, and the two across it 1.43 each on average; N4's p orbital along the axis of Vzz holds 1.50 electrons, and the two across it 1.07 each on average. These counts move charge from anions to cations, so they compare only between sites with like neighbours, and to about 0.03 electron. In our tests such counts followed large changes of a gradient, but not always those of about 10%.", "Where the asymmetry is near 1, Vzz's sign and axis say little."]}, "run_times": {"this_property": ["r²SCAN single point with electric field gradients (16 atoms, 180 k-points): 7 s on 16 vCPUs (AMD EPYC).", "r²SCAN single point (16 atoms, 180 k-points): 10 s on 16 vCPUs (AMD EPYC).", "Together these used 4.5 vCPU-minutes."]}}